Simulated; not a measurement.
{"formula": "AgVI3", "space_group": "R-3", "property": "refractive index and optical absorption", "method": {"name": "r²SCAN+U+rVV10 by independent particles, moved to HSE06's gap, without excitons, local fields, phonons or spin–orbit coupling", "program": "dft", "known_error": "We have no test on magnets, and in our tests on 54 other crystals with direct gaps over 1.2 eV, it missed the refractive index measured below the gap by 3% on average."}, "notes": ["In a magnet one shift for all transitions is crude, and those within an ion's own shell, which colour many such crystals, are missing. Local fields would lower the index and the absorption most for light polarised perpendicular to its layers. In our tests on four layered semiconductors, that index less the one within the layers was 0.2 to 0.6 too high, so a large birefringence may be half the real one, and a small one many times too small or of the wrong sign. If p, d or f levels of I form a band edge, spin–orbit coupling mixes them, which can brighten a weak or forbidden transition, though not one that parity forbids.", "The onsets share the error of HSE06's gap. In our tests on 44 magnetic insulators of 3d metals, HSE06 missed the measured gap, mostly an edge of absorption, by 0.7 eV on average, and was usually too wide.", "Coordinates of k are in the reciprocal axes of the conventional cell.", "The remaining notes are on the crystal's structure and ground state.", "In our tests on five chlorides and bromides, the gap in r²SCAN with a U was up to 1.5 eV too narrow.", "r²SCAN+U+rVV10 can choose the wrong magnetic order, or give one to a crystal that really has none."], "caution": "The crystal's structure or ground state is in some doubt; see the notes after the results.", "values": {"refractive_index_at_long_wavelengths": 2.2, "electronic_permittivity": 4.84, "refractive_index_at_589_nm": 2.29, "refractive_index_at_589_nm_by_polarisation": {"across c": 2.34, "along c": 2.19}, "birefringence_at_long_wavelengths": 0.132, "birefringence_at_589_nm": 0.157, "abbe_number": 18, "onset_of_direct_absorption_at_1_per_μm_eV": 3.57, "onset_above_band_gap_eV": 0.24, "onset_of_direct_absorption_at_10_per_μm_eV": 4.12, "direct_absorption_at_589_nm_per_μm": 0, "efficiency_of_an_ideal_solar_cell_0.5_μm_thick_by_direct_absorption_percent": 0.9}, "structure": {"cell": {"a": 7.399, "c": 20.223}, "sites": [["Ag", "6c", 0, 0, 0.0725], ["V", "6c", 0, 0, 0.3342], ["I", "18f", -0.0029, 0.3683, 0.0821]], "relaxed_in": "r²SCAN+U+rVV10 (U = 1 eV on V)", "starting_structure": "a calculated one, made by putting other elements into a structure from the Materials Project or the Crystallography Open Database and relaxing it with the learned potential PET-OMat"}, "ground_state": {"method": "r²SCAN+U+rVV10", "program": "dft", "energy_above_hull_meV_per_atom": 24, "magnetic_order": "ferromagnetic", "kind_of_order_is_decided_in_this_method": false}, "notes_on_the_results": {"notes": ["Every transition is moved up by 0.88 eV, which makes the least direct gap 3.54 eV, as in HSE06. The band gap in HSE06 is 3.33 eV, and without a phonon or the flip of a spin nothing is absorbed between the two.", "The transition across r²SCAN+U+rVV10's least direct gap, at a point near k = (0.38, −0.14, 0.92), is weak: its Kane energy 2|p|²/m is 0.11 eV, as a mean over polarisations (0.14 across c and 0.05 along c). The first transition at that point whose mean Kane energy is 1 eV or more lies 1.36 eV higher.", "The polarisations' onsets lie close together: their spread, from where one reaches 1 per μm to where all do, is 0.01 eV.", "Up to 11 eV, the mean ε₂, smoothed by 0.1 eV, has peaks of 2.2 at 4.3 eV, 7.3 at 6.0 eV and 6.2 at 8.8 eV.", "The remaining notes are on the crystal's structure and ground state.", "The magnetic order is undecided, since the lowest states are too close to rank with confidence.", "The gap depends on the order: in r²SCAN+U+rVV10 and on the same k-points, another state, with opposed spins and no net moment, has a gap that is 0.13 eV wider."]}, "run_times": {"this_property": ["HSE06 single point with band energies (10 atoms, 25 k-points, bands at 5 k-points, spin-polarised): 66 s on 16 vCPUs (Intel Xeon).", "r²SCAN+U+rVV10 single point with independent-particle optics (10 atoms, 128 k-points, 152 bands, k·p interpolation between the k-points, spin-polarised): 44 s on 16 vCPUs (Intel Xeon).", "r²SCAN+U+rVV10 single point with independent-particle optics (10 atoms, 128 k-points, 1 k-point for the optics, 34 empty bands, spin-polarised): 69 s on 16 vCPUs (Intel Xeon).", "Together these used 48 vCPU-minutes."]}}